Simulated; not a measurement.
{"film": "amorphous In–Ga oxide (In:Ga = 1:5)", "defect": "one added H", "series": "Added H atoms in amorphous In–Ga oxide (In:Ga = 1:5), from site to site", "method": "Plane-wave PAW DFT in our DFT code, at the one k-point (¼, ¼, ¼) and at the film's own fixed lattice. r²SCAN found the structures, with the middle of a smooth cutoff at 330 eV in the searches and then at 540 eV. HSE06, DD-PBE0 and HISS are single points at those structures, at 510 eV. DD-PBE0 has 1/ε∞ = 0.298 of exact exchange, by the film's calculated ε∞, and HISS is a double range-separated hybrid. An even number of electrons was relaxed without spin, and then tested for a lower magnetic state in r²SCAN, but in the hybrids only at saddles with a narrow gap. \"HSE06, relaxed\" is no single point, but has each structure converged again in HSE06. At each charge DFT relaxed starting structures about the site, and for a full shell that stayed there a learned potential proposed more. The lowest form at the site was taken, which needn't be the lowest in the cell. Where hops were searched, it then settled, step by step, into any lower minimum that it reaches with its electrons kept, either over less than 0.2 eV or, if that minimum is no hop away, by a way no higher than its lowest hop. Values are for the settled form unless they say otherwise. H was searched throughout one sphere, of radius 3.5 Å about an O, so its forms lie at different places. At +1 it's a hydroxyl. At −1 it was searched as H⁻ on metal, and separately as a hydroxyl beside two electrons that metals trap within 4.2 Å of the H, and a level takes the lower of those in each method unless it says otherwise. That second search mostly began by drawing two metals together as the O between them made way. It had no learned potential, hops or settling, so how fast its form arises is unknown, and charge 0 wasn't started from it. A hop moves an O or H by over 1.5 Å to another site, or changes what an H is bonded to. It keeps any trapped electrons at every minimum and saddle on its way, and in r²SCAN has a barrier back of at least 0.15 eV. Its barrier is r²SCAN's highest saddle over the start, with no zero-point energy or correction for images. Where it has several, those within 0.1 eV of that one were tested too, and some lower ones, as where its prefactor is large. Its rate adds the waiting time over any of them that lengthens the wait by a quarter or more in some method. An untested one may still be the slowest. A rate is along that one way, and counts no time in any minimum but the start. A hop's end may fall further. A single hop may be undone, so these aren't the activation energies of diffusion. Climbing-image nudged elastic bands (NEBs) ran towards the likeliest neighbouring minima. A saddle was sought at each hump, and any that converged was relaxed down both sides, until saddles, or NEBs with no hump, joined the two ends, or a few rounds had run. The lowest hops found are given, with each sort of end in turn. Rates are from harmonic transition-state theory with quantum modes and no thermal expansion, times Skodje and Truhlar's tunnelling factor for a parabolic barrier. A prefactor is one saddle's rate divided by exp(−barrier/kT), so it includes the zero-point energy, which the barrier leaves out. Every method's rate has r²SCAN's prefactor, in which any other mode within 15 cm⁻¹ of zero counts as 15. The modes are the whole cell's, at the lower cutoff. Structures and charges are r²SCAN's. In, Ga and Zn count as bonded to O within 2.65, 2.35 and 2.5 Å, and to H within 2.45, 2.2 and 2.25. A bond to O is broken or made if it passes that by 0.15 Å on both sides. Coordinates are in Å from the O, the vacant site, the H or the middle of two H.", "film's_making": "The film is modelled by 8 cubic, periodic and stoichiometric cells of 180 atoms, with no surface and no hydrogen of their own. A learned potential cooled each from a melt, at 10 K/ps from 1,900 to 700 K, at no pressure. r²SCAN relaxed the cells to zero pressure, though a cube keeps a shear stress of about 1 GPa, and aged them: it put a vacancy (neutral, and +2) or a proton at each O, or a hydride beside each metal atom, relaxed, undid that and relaxed again, and kept any form that was over 0.04 eV lower with no O–O or metal–metal bond. A wider search can still find lower ones. A sputtered or ALD film isn't made so, and its structure may differ.", "known_errors": "At 34 sites r²SCAN's search was repeated with twice the effort and another seed. Of their 50 lowest barriers, 37 stayed within 0.05 eV. The rest moved by a median of 24%, and three several-fold, mostly as the defect began in another form. At the full cutoff and with opposite finite differences, 12 hops' r²SCAN prefactors moved by 0.08 of a decade (root mean square; 20%), but the harmonic approximation itself wasn't tested. Converged again in cells eight times as large, in r²SCAN at the lower cutoff, 61 barriers moved by 0.10 eV (root mean square; 12% of their mean), and most where the defect rearranges the film widely. Nine more had saddles whose filled level lay over r²SCAN's conduction edge or within 0.3 eV of it, and at least four of those ionised. Even with their electrons kept at the defect, the nine fell by 25% on average (17% in HSE06 at those structures), and two by over 75%. At the same structures, 31 r²SCAN barriers differed in VASP by 0.05 eV (root mean square; 6%). Against the RPA at the same structures, 36 barriers of defects with H were on average 12% lower in r²SCAN, and 7 to 8% in HSE06 and DD-PBE0, while HISS's scattered by 12%. For 24 of bare vacancies, the root mean square difference was 5% in HSE06 and DD-PBE0, 10% in r²SCAN and 14% in HISS. ", "lab_check": "We found no measurement of single hops in a film, or of H⁻'s, so only H⁺'s long-range diffusion was tested. For H⁺ in crystalline In₂O₃, HSE06's diffusivity at 450 °C was 6 times the measured one, within our bar of 30 times, but its activation energy was 44% (0.21 eV) too high, which misses our bar of 25%. In amorphous InGaZnO₄, HSE06's diffusivity (a geometric mean of eight cells) was off from four measured ones by a factor of 12 (from the logarithms' root mean square), within the bar of 30, being about 12 times too low at 100 °C and 19 times too high at 400. Its activation energy was 54% (0.44 eV) over the slope through those four, which misses the bar of 25%, and the other methods' were 46 to 68% over. The search was widened after the first comparison, in which HSE06 had a factor of 14 and 61%. The four are from one study, by way of a later paper's figure, of films rich in H whose ratio we took to be 1:1:1, and don't lie on one line: deuterium's slope up to 200 °C is 0.89 eV, and H's from 300 °C is 1.29. In crystalline ZnO, where we set no bar as measured slopes disagree, HSE06's diffusivity at 300 °C was about 85 times two measured ones, which traps may lower. Models of films' anneals and transistors' drift that were built on like calculations have missed their tests against measurements.", "cell": {"atoms": "In12 Ga60 O108", "side_Å": 12.94, "film's_density_g/cm³": 5.5}, "site": "cell 7, site 123, an O that was chosen at random, apart from its cell's others", "charges": [{"charge": "+1", "start": {"hydrogen_is": "a hydroxyl", "hydrogen": [{"nearest_O_Å": 0.971, "next_O_Å": 2.19, "between_those_O_Å": 3.14, "nearest_O's_metals": "Ga at 2.19 Å (6 O), In at 2.25 Å (5 O), In at 2.31 Å (6 O)", "Bader_charge_e": 0.56}]}, "search": "23 relaxations at neighbouring places, 32 NEBs and 41 saddles", "hops": [{"hop": "the proton moves to another O", "saddles_on_the_way": 1, "H_moves_Å": [1.8], "film's_change": {"furthest_move": "In by 0.43 Å", "bonds_broken": "1 In–O and 2 Ga–O"}, "saddle": {"its_unstable_mode_moves_most": "H", "hydrogen": [{"nearest_O_Å": 1.128, "next_O_Å": 1.38, "between_those_O_Å": 2.46, "nearest_O's_metals": "Ga at 1.92 Å (5 O), In at 2.24 Å (6 O)", "Bader_charge_e": 0.6}], "atoms_within_3.5_Å_of_the_moving_H_xyz": "H 0.00 0.00 0.00; O -0.34 0.67 0.84; O -0.14 -0.93 -1.01; In -2.11 -0.40 -0.03; Ga 1.70 1.59 -0.08; O 2.30 -0.02 0.76; O 0.46 1.89 -1.54; In 0.66 0.12 -2.72; Ga -0.50 2.47 1.48; In 1.33 -0.36 2.72; O 1.16 -2.27 1.69; O -1.78 -2.09 1.37; O -2.56 1.34 -1.11; Ga 2.52 -1.84 0.39; Ga -1.31 2.63 -1.44; Ga -0.35 -3.14 0.94; O 1.42 2.69 1.41", "imaginary_wavenumber_cm⁻¹": 686}, "end": {"hydrogen_is": "a hydroxyl", "hydrogen": [{"nearest_O_Å": 0.974, "next_O_Å": 1.85, "between_those_O_Å": 2.78, "nearest_O's_metals": "Ga at 1.89 Å (5 O), In at 2.15 Å (6 O)", "Bader_charge_e": 0.59}]}, "end_over_the_start_eV": {"r²SCAN": 0.55, "HSE06": 0.49, "DD-PBE0": 0.46, "HISS": 0.37, "HSE06, relaxed": 0.5}, "barrier_eV": {"r²SCAN": 0.89, "HSE06": 0.91, "DD-PBE0": 0.93, "HISS": 0.96, "HSE06, relaxed": 0.91}, "barrier's_range_across_methods": {"eV": 0.07, "percent_of_their_mean": 8}, "zero-point_change_eV": -0.14, "rates": {"100 °C": {"prefactor_THz": 890.0, "log10_of_the_rate_per_second": {"r²SCAN": 3.0, "HSE06": 2.7, "DD-PBE0": 2.4, "HISS": 1.9, "HSE06, relaxed": 2.6}, "range_in_decades": 1.0, "H's_rate_over_D's": 3.8}, "250 °C": {"prefactor_THz": 270.0, "log10_of_the_rate_per_second": {"r²SCAN": 5.9, "HSE06": 5.7, "DD-PBE0": 5.5, "HISS": 5.2, "HSE06, relaxed": 5.6}, "range_in_decades": 0.7, "H's_rate_over_D's": 2.6}, "400 °C": {"prefactor_THz": 140.0, "log10_of_the_rate_per_second": {"r²SCAN": 7.5, "HSE06": 7.4, "DD-PBE0": 7.2, "HISS": 6.9, "HSE06, relaxed": 7.3}, "range_in_decades": 0.6, "H's_rate_over_D's": 2.2}}}, {"hop": "the proton moves to another O", "saddles_on_the_way": 1, "H_moves_Å": [2.72], "film's_change": {"furthest_move": "O by 0.81 Å", "move_over_0.5_Å": "1 O", "bonds_broken": "1 In–O"}, "saddle": {"its_unstable_mode_moves_most": "H", "hydrogen": [{"nearest_O_Å": 0.974, "next_O_Å": 1.78, "between_those_O_Å": 2.6, "nearest_O's_metals": "Ga at 1.85 Å (4 O), In at 2.40 Å (6 O)", "Bader_charge_e": 0.6}], "atoms_within_3.5_Å_of_the_moving_H_xyz": "H 0.00 0.00 0.00; O -0.35 -0.40 0.81; O 0.28 1.60 -0.71; Ga -1.43 1.76 0.04; Ga 2.01 1.07 0.01; Ga -0.24 -2.24 0.62; O 2.11 -0.46 -1.05; O 2.61 0.30 1.53; O -2.87 0.79 1.05; O 1.48 -2.70 1.08; In -1.80 -0.42 2.73; O -0.76 -3.10 -0.86; O -2.88 -1.24 -1.11; In -2.10 -0.03 -2.63; Ga 0.61 2.19 -2.56; O -2.46 1.82 -1.54; O -1.67 -2.40 1.85; Ga 2.69 -2.17 -0.48", "imaginary_wavenumber_cm⁻¹": 100}, "end": {"hydrogen_is": "a hydroxyl", "hydrogen": [{"nearest_O_Å": 0.985, "next_O_Å": 1.82, "between_those_O_Å": 2.75, "nearest_O's_metals": "Ga at 1.87 Å (4 O), Ga at 2.02 Å (5 O)", "Bader_charge_e": 0.61}]}, "end_over_the_start_eV": {"r²SCAN": 0.73, "HSE06": 0.72, "DD-PBE0": 0.73, "HISS": 0.76, "HSE06, relaxed": 0.72}, "barrier_eV": {"r²SCAN": 1.0, "HSE06": 1.01, "DD-PBE0": 1.03, "HISS": 1.06, "HSE06, relaxed": 1.02}, "barrier's_range_across_methods": {"eV": 0.06, "percent_of_their_mean": 6}, "zero-point_change_eV": -0.04, "rates": {"100 °C": {"prefactor_THz": 18.0, "log10_of_the_rate_per_second": {"r²SCAN": -0.2, "HSE06": -0.4, "DD-PBE0": -0.7, "HISS": -1.1, "HSE06, relaxed": -0.5}, "range_in_decades": 0.8, "H's_rate_over_D's": 1.1}, "250 °C": {"prefactor_THz": 16.0, "log10_of_the_rate_per_second": {"r²SCAN": 3.6, "HSE06": 3.5, "DD-PBE0": 3.3, "HISS": 3.0, "HSE06, relaxed": 3.4}, "range_in_decades": 0.6, "H's_rate_over_D's": 1.1}, "400 °C": {"prefactor_THz": 15.0, "log10_of_the_rate_per_second": {"r²SCAN": 5.7, "HSE06": 5.6, "DD-PBE0": 5.4, "HISS": 5.2, "HSE06, relaxed": 5.6}, "range_in_decades": 0.5, "H's_rate_over_D's": 1.1}}}, {"hop": "the proton moves to another O", "saddles_on_the_way": 1, "H_moves_Å": [2.59], "film's_change": {"furthest_move": "O by 0.37 Å", "bonds_broken": "1 Ga–O"}, "saddle": {"its_unstable_mode_moves_most": "H", "hydrogen": [{"nearest_O_Å": 1.17, "next_O_Å": 1.29, "between_those_O_Å": 2.44, "nearest_O's_metals": "Ga at 1.86 Å (4 O), Ga at 2.03 Å (5 O), Ga at 2.32 Å (6 O)", "Bader_charge_e": 0.59}], "atoms_within_3.5_Å_of_the_moving_H_xyz": "H 0.00 0.00 0.00; O 0.88 -0.77 0.07; O -1.14 0.57 -0.20; Ga -0.95 -1.15 -1.31; Ga 1.46 -0.02 1.67; O 0.09 -0.07 -2.49; In -0.53 1.87 -1.81; O -0.06 -0.50 2.73; O -1.97 -1.96 0.23; Ga -1.56 -1.39 1.93; O 1.15 1.77 1.95; Ga 1.69 -2.27 -1.03; O -0.09 -2.76 -1.70; In -2.93 1.42 0.95; Ga 0.28 3.25 1.05", "imaginary_wavenumber_cm⁻¹": 851}, "end": {"hydrogen_is": "a hydroxyl", "hydrogen": [{"nearest_O_Å": 1.016, "next_O_Å": 1.6, "between_those_O_Å": 2.46, "nearest_O's_metals": "Ga at 1.90 Å (4 O), Ga at 2.02 Å (5 O), Ga at 2.25 Å (6 O)", "Bader_charge_e": 0.62}]}, "end_over_the_start_eV": {"r²SCAN": 0.38, "HSE06": 0.39, "DD-PBE0": 0.41, "HISS": 0.45, "HSE06, relaxed": 0.39}, "barrier_eV": {"r²SCAN": 1.04, "HSE06": 1.08, "DD-PBE0": 1.12, "HISS": 1.21, "HSE06, relaxed": 1.08}, "barrier's_range_across_methods": {"eV": 0.17, "percent_of_their_mean": 15}, "zero-point_change_eV": -0.14, "rates": {"100 °C": {"prefactor_THz": 620.0, "log10_of_the_rate_per_second": {"r²SCAN": 0.7, "HSE06": 0.2, "DD-PBE0": -0.4, "HISS": -1.6, "HSE06, relaxed": 0.2}, "range_in_decades": 2.3, "H's_rate_over_D's": 4.6}, "250 °C": {"prefactor_THz": 160.0, "log10_of_the_rate_per_second": {"r²SCAN": 4.2, "HSE06": 3.8, "DD-PBE0": 3.4, "HISS": 2.5, "HSE06, relaxed": 3.8}, "range_in_decades": 1.6, "H's_rate_over_D's": 3.0}, "400 °C": {"prefactor_THz": 83.0, "log10_of_the_rate_per_second": {"r²SCAN": 6.1, "HSE06": 5.8, "DD-PBE0": 5.5, "HISS": 4.8, "HSE06, relaxed": 5.9}, "range_in_decades": 1.3, "H's_rate_over_D's": 2.4}}}]}, {"charge": "−1", "start": {"hydrogen_is": "H on metal", "hydrogen": [{"nearest_O_Å": 2.251, "its_metals": "Ga at 1.71 Å (4 O), In at 1.80 Å (4 O)", "Bader_charge_e": -0.46}]}, "search": "22 relaxations at neighbouring places, 14 NEBs and 21 saddles", "ionising": "It can give electrons to the conduction band, as it becomes a hydroxyl. In r²SCAN the lowest such way found has its top 1.04 eV over the start. That is only an upper bound, and has no rate, since the band lies well over its true edge at this k-point.", "hops": [{"hop": "H moves among the metals", "saddles_on_the_way": 1, "H_moves_Å": [2.52], "film's_change": {"furthest_move": "O by 1.29 Å", "move_over_0.5_Å": "1 O", "bonds_broken": "1 In–O and 1 Ga–O", "bonds_made": "1 In–O"}, "saddle": {"its_unstable_mode_moves_most": "H", "hydrogen": [{"nearest_O_Å": 2.074, "its_metals": "Ga at 1.64 Å (4 O), Ga at 1.74 Å (4 O), In at 2.38 Å (6 O)", "Bader_charge_e": -0.5}], "atoms_within_3.5_Å_of_the_moving_H_xyz": "H 0.00 0.00 0.00; Ga -1.46 0.50 0.55; Ga 0.04 -1.26 -1.20; O 1.90 -0.52 -0.66; O -1.83 -0.83 -0.92; O -0.05 1.64 1.49; In 1.84 1.47 0.33; Ga 1.68 -1.64 1.09; O 0.48 -2.61 0.04; O 1.96 -0.02 2.12; O -2.07 -0.37 2.07; O -2.31 1.80 -0.50; O 0.43 2.65 -1.29; In -1.14 1.57 -2.42; O 0.42 -2.18 2.60; O 0.02 -1.87 -2.91", "imaginary_wavenumber_cm⁻¹": 310}, "end": {"hydrogen_is": "H on metal", "hydrogen": [{"nearest_O_Å": 2.388, "its_metals": "Ga at 1.69 Å (5 O), Ga at 1.86 Å (4 O)", "Bader_charge_e": -0.51}]}, "end_over_the_start_eV": {"r²SCAN": 0.01, "HSE06": 0.01, "DD-PBE0": -0.01, "HISS": -0.02, "HSE06, relaxed": 0.01}, "barrier_eV": {"r²SCAN": 0.75, "HSE06": 0.86, "DD-PBE0": 0.91, "HISS": 1.02, "HSE06, relaxed": 0.87}, "barrier's_range_across_methods": {"eV": 0.27, "percent_of_their_mean": 31}, "zero-point_change_eV": -0.06, "rates": {"100 °C": {"prefactor_THz": 370.0, "log10_of_the_rate_per_second": {"r²SCAN": 4.5, "HSE06": 2.9, "DD-PBE0": 2.3, "HISS": 0.8, "HSE06, relaxed": 2.8}, "range_in_decades": 3.7, "H's_rate_over_D's": 1.2}, "250 °C": {"prefactor_THz": 320.0, "log10_of_the_rate_per_second": {"r²SCAN": 7.3, "HSE06": 6.2, "DD-PBE0": 5.7, "HISS": 4.7, "HSE06, relaxed": 6.1}, "range_in_decades": 2.6, "H's_rate_over_D's": 1.2}, "400 °C": {"prefactor_THz": 300.0, "log10_of_the_rate_per_second": {"r²SCAN": 8.9, "HSE06": 8.0, "DD-PBE0": 7.7, "HISS": 6.9, "HSE06, relaxed": 8.0}, "range_in_decades": 2.0, "H's_rate_over_D's": 1.2}}}, {"hop": "from H on metal to a hydroxyl", "saddles_on_the_way": 1, "H_moves_Å": [1.8], "film's_change": {"furthest_move": "O by 0.46 Å", "bonds_broken": "1 In–O", "bonds_made": "1 In–O"}, "saddle": {"its_unstable_mode_moves_most": "H", "hydrogen": [{"nearest_O_Å": 1.428, "next_O_Å": 2.37, "between_those_O_Å": 2.69, "nearest_O's_metals": "Ga at 1.85 Å (5 O), Ga at 1.94 Å (5 O), In at 2.23 Å (7 O)", "its_metals": "In at 1.75 Å (3 O)", "Bader_charge_e": 0.01}], "atoms_within_3.5_Å_of_the_moving_H_xyz": "H 0.00 0.00 0.00; O 1.09 0.90 0.18; In -0.93 -0.57 -1.36; O 0.06 -0.32 2.35; Ga -1.39 -1.36 1.80; Ga 0.53 2.63 0.56; In 2.18 -0.39 1.64; O 0.82 -1.24 -2.40; O -2.68 -0.26 1.08; O -1.61 1.26 -2.23; O -1.30 -2.71 0.52; O 1.92 -2.32 0.61; O -1.34 2.70 0.66; Ga 2.56 1.46 -0.96; Ga 0.38 -3.25 -0.05; O 1.36 1.71 -2.53; Ga -2.57 1.58 1.52; O 3.41 -0.16 -0.24", "imaginary_wavenumber_cm⁻¹": 928}, "end": {"hydrogen_is": "a hydroxyl", "hydrogen": [{"nearest_O_Å": 0.997, "next_O_Å": 2.34, "between_those_O_Å": 2.62, "nearest_O's_metals": "Ga at 1.89 Å (5 O), Ga at 2.02 Å (5 O), In at 2.38 Å (7 O)", "Bader_charge_e": 0.48}], "trapped_electrons": {"of_the_highest_filled_level": "In with 3 O has 21% (and gains 0.79 e)"}}, "end_over_the_start_eV": {"r²SCAN": 0.78, "HSE06": 0.81, "DD-PBE0": 0.92, "HISS": 1.09, "HSE06, relaxed": 0.78}, "barrier_eV": {"r²SCAN": 1.22, "HSE06": 1.23, "DD-PBE0": 1.28, "HISS": 1.37, "HSE06, relaxed": 1.23}, "barrier's_range_across_methods": {"eV": 0.15, "percent_of_their_mean": 12}, "zero-point_change_eV": -0.1, "rates": {"100 °C": {"prefactor_THz": 1900.0, "log10_of_the_rate_per_second": {"r²SCAN": -1.2, "HSE06": -1.3, "DD-PBE0": -1.9, "HISS": -3.2, "HSE06, relaxed": -1.3}, "range_in_decades": 2.0, "H's_rate_over_D's": 2.9}, "250 °C": {"prefactor_THz": 860.0, "log10_of_the_rate_per_second": {"r²SCAN": 3.2, "HSE06": 3.1, "DD-PBE0": 2.7, "HISS": 1.7, "HSE06, relaxed": 3.1}, "range_in_decades": 1.4, "H's_rate_over_D's": 2.0}, "400 °C": {"prefactor_THz": 620.0, "log10_of_the_rate_per_second": {"r²SCAN": 5.6, "HSE06": 5.6, "DD-PBE0": 5.2, "HISS": 4.5, "HSE06, relaxed": 5.6}, "range_in_decades": 1.1, "H's_rate_over_D's": 1.7}}, "notes": ["At the end, in r²SCAN and HSE06, the highest filled level lies over the conduction edge or within 0.3 eV of it, so in a larger cell the band may take its electrons."]}]}], "note_on_the_runs": "A run of rough relaxations has up to four, with the time of all and the steps of the longest.", "run_times": ["rough r²SCAN relaxations of a search, in our DFT code, 12 runs (181 atoms): 305 to 1,100 s each on 4 vCPUs (AMD EPYC, Intel Xeon).", "rough r²SCAN bands, with their saddles and descents, in our DFT code, 46 runs (181 atoms): 508 to 6,039 s each on 4 vCPUs (AMD EPYC, Intel Xeon).", "r²SCAN saddle search and single point, in our DFT code, 6 runs (181 atoms): 280 to 374 s each on 8 vCPUs (AMD EPYC, Intel Xeon).", "single points in HSE06, DD-PBE0, HISS, with the search for lower states, in our DFT code, 10 runs (181 atoms): 42 to 113 s each on one H100.", "HSE06 saddle search and single point, in our DFT code, 5 runs (181 atoms): 29 to 39 s each on one H100.", "r²SCAN relaxation and single point, in our DFT code, 5 runs (181 atoms): 215 to 503 s each on 8 vCPUs (AMD EPYC, Intel Xeon).", "HSE06 relaxation and single point, in our DFT code, 5 runs (181 atoms): 25 to 33 s each on one H100.", "the whole cell's rough r²SCAN force constants, by finite differences, in our DFT code, 7 runs (181 atoms): 206 to 277 s each on one H100."]}